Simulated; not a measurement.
{"formula": "Sr3SiO", "space_group": "Imma", "property": "electronic permittivity and Born charges", "method": {"name": "HSE06 perturbation theory, with the ions held, on the structure from r²SCAN+rVV10", "program": "dft", "known_error": "In our tests of HSE06 on 19 crystals without moments, the electronic permittivity was typically 2% from the measured one, and at worst 35% too low."}, "notes": ["The indices and the reflectance, at normal incidence, hold well below the gap and above the vibrations, and the polarisability is by Clausius and Mossotti's relation. A single permittivity is a mean over directions, and the single index and the reflectance follow from the mean electronic permittivity. The principal indices are listed lowest first, and the birefringence is their spread.", "Tensors have x along a and y in the plane of a and b, and a Born tensor is that of the atom at its site's listed position, with a row for each direction of the field. An element's sites are numbered in the structure's order.", "The structure's stability wasn't tested in HSE06.", "The remaining notes are on the crystal's structure and ground state.", "A measured crystal that otherwise matches it is reported with a distortion to a lower symmetry, which the calculated one lacks."], "caution": "Some of these results are doubtful; see the notes after them.", "structure": {"cell": {"a": 7.077, "b": 10.032, "c": 7.121}, "sites": [["Sr", "4e", 0, 0.25, 0.0594], ["Sr", "8g", 0.25, 0.5308, 0.25], ["Si", "4e", 0, 0.25, 0.504], ["O", "4a", 0, 0, 0]], "relaxed_in": "r²SCAN+rVV10", "starting_structure": "a guess, made by putting other elements into another crystal's structure, and relaxing or resizing it with learned potentials"}, "values": {"electronic_permittivity": 11.1, "refractive_index": 3.33, "principal_refractive_indices": [3.288, 3.332, 3.371], "birefringence": 0.083, "reflectance_below_the_gap": 0.29, "electronic_polarisability_Å3_per_formula_unit": 23.3, "electronic_permittivity_tensor": [[11.1, 0, 0], [0, 10.8, 0], [0, 0, 11.4]], "born_charges_e": [{"site": "Sr1", "mean": 2.29, "tensor": [[2.54, 0, 0], [0, 1.85, 0], [0, 0, 2.48]]}, {"site": "Sr2", "mean": 2.34, "tensor": [[2.27, 0, -0.42], [0, 2.46, 0], [-0.4, 0, 2.29]]}, {"site": "Si", "mean": -3.87, "tensor": [[-3.96, 0, 0], [0, -3.69, 0], [0, 0, -3.97]]}, {"site": "O", "mean": -3.1, "tensor": [[-3.13, 0, 0], [0, -3.08, 0.05], [0, 0.07, -3.1]]}]}, "ground_state": {"method": "r²SCAN+rVV10", "program": "dft", "energy_above_hull_meV_per_atom": 0, "magnetic_order": "none"}, "notes_on_the_results": {"notes": ["Where the gap without exact exchange is narrow or closed, as it is here, HSE06's electronic permittivity can be far off.", "The remaining notes are on the crystal's structure and ground state.", "In r²SCAN+rVV10, a gap as narrow as this crystal's is often half the real one, or less."]}, "run_times": {"this_property": ["HSE06 single point (10 atoms, 3×3×3 k-mesh): 12 s on 16 vCPUs (AMD EPYC).", "HSE06 DFPT permittivity and Born charges with their ground state (10 atoms, 3×3×3 k-mesh, 8×8×8 non-uniform k-mesh for the field's response in a reduced basis, 3×3×3 k-mesh for the exact exchange in that response): 16 min on 32 vCPUs (AMD EPYC).", "Together these used 8.7 vCPU-hours."]}}